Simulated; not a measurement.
{"formula": "K2Zn2BiSb", "space_group": "P-6m2", "property": "refractive index and optical absorption", "method": {"name": "r²SCAN with spin–orbit coupling, by independent particles, without excitons, local fields or phonons", "program": "dft"}, "notes": ["Optical spectrum by independent particles, in the DFT code with r²SCAN and spin–orbit coupling, on the structure that r²SCAN+rVV10 relaxed, without excitons, local fields or phonons. Each transition is smeared by 0.1 eV, which limits how well an onset is placed.", "The remaining notes are on the crystal's structure and ground state.", "The ground state's two gaps alone don't show whether spin–orbit coupling has inverted the bands.", "Without spin–orbit coupling, the gap in r²SCAN+rVV10 of a compound of Pb, Bi or Po can be far wider than the real one, as it is in PbTe and Bi₂Te₃."], "caution": "Some of these results are doubtful; see the notes after them.", "values": {"refractive_index_at_589_nm": null, "onset_of_direct_absorption_at_1_per_μm_eV": null}, "structure": {"cell": {"a": 4.575, "c": 10.42}, "sites": [["K", "2g", 0, 0, 0.2472], ["Zn", "1c", "1/3", "2/3", 0], ["Zn", "1f", "2/3", "1/3", 0.5], ["Bi", "1d", "1/3", "2/3", 0.5], ["Sb", "1e", "2/3", "1/3", 0]], "relaxed_in": "r²SCAN+rVV10", "starting_structure": "a calculated one from the Open Quantum Materials Database"}, "ground_state": {"method": "r²SCAN+rVV10", "program": "dft", "energy_above_hull_meV_per_atom": 4, "magnetic_order": "none"}, "notes_on_the_results": {"notes": ["Since the spectrum couldn't be moved to HSE06's gap, none of the figures in these notes is given as a value.", "The coupling has inverted r²SCAN's bands, as their symmetry shows, so the gap has closed and opened again. A shift would move such a gap the wrong way. So the spectrum isn't moved to HSE06's gap. r²SCAN's least direct gap is 0.28 eV with the coupling and 0.10 without, and its band gap 0.28 and 0.10.", "Averaged over polarisations, absorption reaches 1 per μm (10⁴ cm⁻¹) at 0.28 eV, which is at the band gap of 0.28 eV, and 10 per μm at 1.35 eV. At 589 nm (2.10 eV) it is 22 per μm. The value at 589 nm is rough: near that height above the edge, a sum on this k-mesh without the coupling is up to 40% off the converged absorption. The absorption that is given below without the coupling is the converged one.", "Some polarisation reaches 1 per μm at 0.28 eV, and at 1.86 eV all of them do, a spread of 1.57 eV. By axis, it is first reached at 0.28 eV across c and 1.86 eV along c.", "Up to 7 eV, the mean ε₂, smoothed by 0.1 eV, has peaks of 5.9 at 0.6 eV, 5.2 at 1.0 eV, 14 at 2.5 eV and 4.8 at 6.2 eV.", "With the ions held, the mean permittivity is 15.70 in the static limit, for a long-wave index of 3.96 and a birefringence of 2.161. At 589 nm the mean refractive index is 3.99 (4.41 across c and 3.00 along c), with a birefringence of 1.404. That photon's energy lies above the direct gap, so the index there is the real part of a complex one, and can change fast with the wavelength. The mean index doesn't rise from 656 nm to 486, where it is 3.55 and 3.51, so it has no Abbe number.", "Sunlight (AM1.5G) offers 69.0 mA/cm² above the band gap of 0.28 eV, of which a film 500 nm thick on a mirror, with no reflection at its front, absorbs 68.4. With only the radiative loss of a perfect absorber with that gap, the film's efficiency would be 4.2%.", "Without the coupling, by the same functional and shift, absorption would reach 1 per μm at 0.10 eV, which is at its band gap of 0.10 eV; the spread between polarisations would be 1.89 eV; at 589 nm the absorption would be 13 per μm and the index 4.00; the film's efficiency would be 0.2%."], "on_the_method": {"known_error": "Our tests don't cover a spectrum that fails its checks."}}, "run_times": {"this_property": ["r²SCAN single point, 2 runs (6 atoms): 9 s (75 k-points) and 27 s (605 k-points) on 4 vCPUs (Intel Xeon).", "r²SCAN single point with band energies, 2 runs (6 atoms, 324 k-points): 22 s (bands at 3 k-points) and 27 s (bands at 114 k-points) on 4 vCPUs (Intel Xeon).", "HSE06 single point with band energies, 2 runs (6 atoms, 108 k-points): 54 s (bands at 3 k-points) and 61 s (bands at 1 k-point) on 16 vCPUs (Intel Xeon).", "r²SCAN+SOC single point with band energies (6 atoms, 196 k-points, with a search for the band edges over many further k-points): 15 s on 16 vCPUs (Intel Xeon).", "r²SCAN+SOC ground state and band symmetries (6 atoms, 144 k-points): 31 s on 16 vCPUs (Intel Xeon).", "r²SCAN+SOC single point with independent-particle optics (6 atoms, 324 k-points, 20,736-point k-mesh for the optics, 140 bands): 9.2 min on 16 vCPUs (Intel Xeon).", "r²SCAN single point with independent-particle optics (6 atoms, 324 k-points, 20,736-point k-mesh for the optics, 70 bands): 2.6 min on 16 vCPUs (Intel Xeon).", "r²SCAN single point with independent-particle optics (6 atoms, 500 k-points, 70 bands, k·p interpolation between the k-points): 51 s on 4 vCPUs (Intel Xeon).", "Together these used 4.0 vCPU-hours."]}}